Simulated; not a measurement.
{"formula": "CrZn7", "space_group": "Fm-3m", "property": "magnetic ground state among collinear orders", "method": {"name": "r²SCAN", "program": "dft", "known_error": "On metals of V to Ni other than oxides and halides in our tests, it told rightly whether a magnet has a net moment or is an antiferromagnet in 82 of 96, made strong magnets' net moments 14% too large on average, and gave moments to 13 of 22 that have no magnetic order. Its competing phases and elements may have used any of our builds. Put on one zero, their energies agreed within 0.13 meV per atom in nine of ten, but about one magnetic run in fifty ended in another state."}, "notes": ["The moments are spins alone, and a site's is that within a sphere whose radius is about 0.4 of its atom's shortest bond.", "A label such as Zn2 counts that element's sites, in the structure's order.", "r²SCAN puts the magnetic metals Cr, Fe and Co too low in energy beside many of their compounds, so one that has been made can seem unstable, most of all where that element is among its competing phases.", "Plain r²SCAN's moments in the antiferromagnetic metals that we tested were about right where the measured ones are large, but 1 to 2 μB too high where those are about 2 μB or less. Plain r²SCAN also gives moments, small or large, to many metals that have no magnetic order."], "caution": "Some of these results are doubtful; see the notes after them.", "values": {"magnetic_order": "antiferromagnetic", "kind_of_order_is_decided_in_this_method": true, "net_moment_μB_per_formula_unit": 0.0, "site_moments_μB": {"Cr": [3.15, -3.15], "Zn2": [0.03, -0.03, 0.0]}, "list_of_orders": [{"order": "the ground state's order (spins opposed in 2/3 of the Cr–Cr pairs at 5.44 Å)", "energy_meV_per_magnetic_atom": -287}, {"order": "spins opposed in half of the Cr–Cr pairs at 5.44 Å", "energy_meV_per_magnetic_atom": -233}, {"order": "parallel spins", "energy_meV_per_magnetic_atom": 0}]}, "structure": {"cell": {"a": 7.678}, "sites": [["Cr", "4a", 0, 0, 0], ["Zn", "4b", 0.5, 0.5, 0.5], ["Zn", "24d", 0, 0.25, 0.25]], "relaxed_in": "r²SCAN", "starting_structure": "a calculated one, made by putting other elements into a structure from the Materials Project or the Crystallography Open Database and relaxing it with the learned potential PET-OMat"}, "ground_state": {"method": "r²SCAN", "program": "dft", "energy_above_hull_meV_per_atom": 41}, "notes_on_the_results": {"notes": ["By their coarse meshes of k-points, the list's energies can be several meV off.", "Spins are opposed in 2/3 of the Cr–Cr pairs at 5.43 Å and in none at 7.68 Å. The spins form alternating (100) layers, 3.8 Å apart.", "This is the lowest state found from three collinear starts. The list's distances and energies, per Cr, are from rougher runs with fewer k-points, on the structure relaxed from parallel spins. With the two compared states relaxed and with the full k-points, this state lies 303 meV per Cr below parallel spins.", "In its magnetic order, a distortion strains the crystal by up to 1.9%, which is averaged out in the structure that is given."]}}